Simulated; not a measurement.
{"formula": "Hg(NH2)Cl", "space_group": "Pmma", "property": "refractive index and optical absorption", "method": {"name": "r²SCAN+rVV10 by independent particles, moved to HSE06's gap, without excitons, local fields, phonons or spin–orbit coupling", "program": "dft", "known_error": "In our tests on 54 crystals with direct gaps over 1.2 eV, it missed the refractive index measured below the gap by 3% on average, while Abbe numbers were about a quarter too high, and absorption near the edge was often only half the measured."}, "notes": ["Local fields would lower the index and the absorption most for light polarised perpendicular to its layers. In our tests on four layered semiconductors, that index less the one within the layers was 0.2 to 0.6 too high, so a large birefringence may be half the real one, and a small one many times too small or of the wrong sign. If p, d or f levels of Hg form a band edge, spin–orbit coupling mixes them, which can brighten a weak or forbidden transition, though not one that parity forbids, and can shrink the spread between polarisations.", "The onsets share the error of HSE06's gap. In our tests on 150 semiconductors to which it gave 1 to 4 eV, HSE06 missed the measured gap by 0.3 eV on average, and was up to about 1 eV too narrow in ionic ones.", "The remaining notes are on the crystal's structure and ground state.", "The gap in r²SCAN+rVV10 is typically 20 to 30% too narrow, by our tests."], "values": {"refractive_index_at_long_wavelengths": 1.9, "electronic_permittivity": 3.61, "refractive_index_at_589_nm": 1.94, "refractive_index_at_589_nm_by_polarisation": {"along a": 2.01, "along b": 1.91, "along c": 1.9}, "birefringence_at_long_wavelengths": 0.1, "birefringence_at_589_nm": 0.112, "abbe_number": 32, "onset_of_direct_absorption_at_1_per_μm_eV": 4.54, "onset_above_band_gap_eV": 0.66, "onset_of_direct_absorption_at_10_per_μm_eV": 5.26, "direct_absorption_at_589_nm_per_μm": 0, "efficiency_of_an_ideal_solar_cell_0.5_μm_thick_by_direct_absorption_percent": 0.0}, "structure": {"cell": {"a": 6.742, "b": 4.363, "c": 5.079}, "sites": [["Hg", "2a", 0, 0, 0], ["N", "2e", 0.25, 0, 0.2395], ["H", "4k", 0.25, 0.1875, 0.3613], ["Cl", "2f", 0.25, 0.5, 0.7226]], "relaxed_in": "r²SCAN+rVV10", "starting_structure": "a calculated one from the Materials Project"}, "ground_state": {"method": "r²SCAN+rVV10", "program": "dft", "energy_above_hull_meV_per_atom": 124, "magnetic_order": "none"}, "notes_on_the_results": {"notes": ["Every transition is moved up by 0.93 eV, which makes the least direct gap 3.98 eV, as in HSE06. The band gap in HSE06 is 3.88 eV, and without phonons nothing is absorbed between the two.", "The transition across r²SCAN+rVV10's least direct gap, at Γ, is forbidden or nearly so: its Kane energy 2|p|²/m is under 0.01 eV. The first transition at that point whose mean Kane energy is 1 eV or more lies 0.86 eV higher.", "Direct absorption that is under 1 per μm, but can still matter in a thick piece, begins at the least direct gap of 3.98 eV.", "Some polarisation reaches 1 per μm at 4.49 eV, and at 4.58 eV all of them do, a spread of 0.09 eV. By axis, it is first reached at 4.49 eV along a, 4.55 eV along b and 4.58 eV along c.", "Up to 11 eV, the mean ε₂, smoothed, has peaks of 6.8 at 7.8 eV and 4.9 at 9.2 eV."]}, "run_times": {"this_property": ["HSE06 single point with band energies (10 atoms, 64 k-points, bands at 1 k-point): 12 s on 16 vCPUs (AMD EPYC).", "r²SCAN+rVV10 single point with independent-particle optics, 2 runs (10 atoms, 120 k-points): 12 s (1 k-point for the optics, 17 empty bands) and 1.8 min (32 empty bands) on 4 vCPUs (AMD EPYC).", "Together these used 11 vCPU-minutes."]}}